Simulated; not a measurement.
{"formula": "Eu5Sn3S12", "space_group": "Pmc2_1", "property": "relaxed structure and formation energy", "method": {"name": "r²SCAN", "program": "dft", "known_error": "On compounds other than oxides and halides in our tests, it missed measured formation enthalpies by 0.06 eV per atom and volumes by 1.6% on average. Its competing phases and elements may have used any of our builds. Put on one zero, their energies agreed within 0.13 meV per atom in nine of ten, but about one magnetic run in fifty ended in another state."}, "notes": ["The values with spin–orbit coupling rest on a further run, with no atom moved and the spins started along c. All the others leave it out.", "The hull is built from a list of measured and predicted phases of these elements, in the same method. Most of those were relaxed by a learned potential and then loosely by DFT, which in a few left the potential's cell as it was.", "The states at the Fermi level are averaged over about 0.1 eV.", "A label such as Eu1 counts that element's sites, in the structure's order.", "Our list of phases has no other structure of this formula, so none was compared.", "r²SCAN can make the volume of a compound of divalent Eu 5% too small.", "r²SCAN can choose the wrong magnetic order in a metal."], "caution": "Some of these results are doubtful; see the notes after them.", "values": {"formation_energy_eV_per_atom": -1.538, "energy_above_hull_meV_per_atom": 0, "cohesive_energy_eV_per_atom": 4.35, "band_gap_eV": 0.0, "states_at_fermi_level_per_eV_per_atom": 1.05, "unenhanced_sommerfeld_coefficient_mJ_per_K2_per_mol_of_atoms": 2.47, "density_g_per_cm3": 5.4, "volume_Å3_per_atom": 23.08, "magnetic_order": "ferromagnetic", "kind_of_order_is_decided_in_this_method": false, "net_moment_μB_per_formula_unit": 33.0, "formation_energy_with_spin_orbit_eV_per_atom": -1.544, "band_gap_with_spin_orbit_eV": 0.0, "states_at_fermi_level_with_spin_orbit_per_eV_per_atom": 1.27, "dimensions_of_bonding": 3, "is_polar": true, "nearest_neighbours_Å": {"Sn–S": 2.44, "Eu–S": 2.82}, "neighbours": {"Eu1": "9 S at 2.96 to 3.77 Å", "Eu2": "7 S at 2.82 to 2.92 Å", "Eu3 and Eu4": "8 S at 2.91 to 3.20 Å", "Eu5": "9 S (8 at 2.96 to 3.20 and 1 at 3.63 Å)", "Sn1 and Sn2": "6 S at 2.53 to 2.62 Å [SnS₆ octahedron, angles 82 to 99°]", "Sn3": "5 S at 2.44 to 2.53 Å [SnS₅ trigonal bipyramid]", "S1 and S5": "2 Sn at 2.48 to 2.59 Å and 3 Eu (2 at 2.82 to 3.20 and 1 at 3.63 to 3.77 Å)", "S2 and S3": "2 Sn at 2.62 Å (97 to 98° apart) and 2 Eu at 2.89 to 2.94 Å", "S4": "2 Sn at 2.60 Å (98° apart) and 3 Eu (1 at 3.02, 1 at 3.18 and 1 at 3.41 Å)", "S6, S7, S8, S9, S10, S11 and S12": "1 Sn at 2.44 to 2.54 Å and 4 Eu at 2.91 to 3.20 Å"}, "shortest_distances_of_other_pairs_Å": {"Eu–Eu": 3.94, "Sn–Sn": 3.94, "Eu–Sn": 3.95}, "lowest_mixture_of_other_formulas": [{"formula": "Eu2SnS4", "space_group": "Pbam", "share_of_atoms": 0.525, "formation_energy_eV_per_atom": -1.648, "structure_is_from": "the Materials Project"}, {"formula": "Eu2SnS5", "space_group": "P2_12_12", "share_of_atoms": 0.4, "formation_energy_eV_per_atom": -1.477, "structure_is_by_analogy": true}, {"formula": "SnS2", "space_group": "P-3m1", "share_of_atoms": 0.075, "formation_energy_eV_per_atom": -0.492, "structure_is_from": "the Materials Project"}], "energy_above_that_mixture_meV_per_atom": -45}, "measured": ["Measured at an unlisted temperature: a = 3.924 Å, b = 20.219 Å and c = 11.509 Å (Jaulmes and Julien-Pouzol, Acta Crystallographica B 33, 1191, 1977; COD 2106049). The relaxed volume is 1.1% larger. In the measured cell, the relaxed fractional coordinates put every atom within 0.28 Å of its measured place.", "Measured: density 5.4 g/cm³ (orthorhombic Pm2_1b, single crystal, X-ray density).", "Measured: density 5.28 g/cm³ (orthorhombic, directly measured).", "Measured: volume 22.83 Å³/atom (diffraction)."], "structure": {"cell": {"a": 3.938, "b": 20.267, "c": 11.568}, "sites": [["Eu", "2a", 0, 0.0889, 0], ["Eu", "2a", 0, 0.1028, 0.3669], ["Eu", "2a", 0, 0.2603, 0.7817], ["Eu", "2a", 0, 0.3819, 0.4089], ["Eu", "2a", 0, 0.4123, 0.038], ["Sn", "2b", 0.5, 0.09, 0.6754], ["Sn", "2b", 0.5, 0.2488, 0.1885], ["Sn", "2b", 0.5, 0.4241, 0.6951], ["S", "2a", 0, 0.0226, 0.7604], ["S", "2a", 0, 0.1617, 0.5955], ["S", "2a", 0, 0.2442, 0.3379], ["S", "2a", 0, 0.2553, 0.0423], ["S", "2a", 0, 0.4902, 0.7551], ["S", "2b", 0.5, 0.0236, 0.4899], ["S", "2b", 0.5, 0.1234, 0.1837], ["S", "2b", 0.5, 0.1606, 0.8553], ["S", "2b", 0.5, 0.3195, 0.5905], ["S", "2b", 0.5, 0.3548, 0.8761], ["S", "2b", 0.5, 0.3729, 0.2166], ["S", "2b", 0.5, 0.4794, 0.4993]], "relaxed_in": "r²SCAN", "before_relaxation": {"source": "a measured one from the Crystallography Open Database", "space_group": "Pmc2_1", "cell": {"a": 3.924, "b": 20.219, "c": 11.509}, "sites": [["Eu", "2a", 0, 0.084, 0], ["Eu", "2a", 0, 0.106, 0.3638], ["Eu", "2a", 0, 0.2595, 0.7794], ["Eu", "2a", 0, 0.3838, 0.416], ["Eu", "2a", 0, 0.4111, 0.0418], ["Sn", "2b", 0.5, 0.0887, 0.6723], ["Sn", "2b", 0.5, 0.2505, 0.1889], ["Sn", "2b", 0.5, 0.4256, 0.7017], ["S", "2a", 0, 0.0147, 0.7409], ["S", "2a", 0, 0.1596, 0.5891], ["S", "2a", 0, 0.2447, 0.3401], ["S", "2a", 0, 0.2593, 0.0449], ["S", "2a", 0, 0.4911, 0.7592], ["S", "2b", 0.5, 0.0299, 0.4764], ["S", "2b", 0.5, 0.1255, 0.189], ["S", "2b", 0.5, 0.1562, 0.8513], ["S", "2b", 0.5, 0.3232, 0.5951], ["S", "2b", 0.5, 0.3583, 0.8856], ["S", "2b", 0.5, 0.374, 0.2127], ["S", "2b", 0.5, 0.4865, 0.5088]]}}, "notes_on_the_results": {"notes": ["DFT reaches this structure both by itself and after a learned potential has taken the relaxation's first steps. No distortion of lower symmetry was looked for, except any that an order of spins or orbitals brings, so the crystal may be unstable against one.", "Through their 9 S, Eu1 and Eu5 each share faces with 5 Eu, edges with 6 Sn, and corners with 9 Eu. Through its 7 S, Eu2 shares faces with 2 Eu, edges with 2 Eu and 4 Sn, and corners with 6 Eu and 2 Sn. Through their 8 S, Eu3 and Eu4 each share faces with 4 Eu, edges with 1 Eu and 4 Sn, and corners with 7 Eu and 2 Sn. Through their 6 S, Sn1 and Sn2 each share edges with 8 Eu and 2 Sn, and corners with 2 Eu. Through its 5 S, Sn3 shares edges with 8 Eu, and corners with 2 Eu and 2 Sn (Sn–S–Sn 105°).", "The formation energy is relative to distorted bcc Eu (antiferromagnetic in r²SCAN), grey Sn and orthorhombic S₈.", "The relaxed crystal is itself among the listed phases, and the Materials Project or the COD lists a sample in its space group.", "The magnetic order is undecided, since the lowest states are too close to rank with confidence.", "It has no gap, as the valence and conduction bands overlap, by at least 0.04 eV. r²SCAN puts europium's filled 4f states too high, which often closes a gap, and then makes its magnetic order unreliable. In that functional the crystal's electrons nearly fill whole bands, so the real one may well be a semiconductor.", "Spin–orbit coupling's change in the states at the Fermi level is so large that it may come from a sharp peak in the density of states, and is then unreliable."]}, "run_times": {"relaxation_and_ground_state": ["The learned potential PET-OMat, first guess at the structure, which DFT may not use (40 atoms): 12 s on 4 vCPUs (AMD EPYC).", "r²SCAN single point, 66 runs (spin-polarised): from 27 s (40 atoms, 10 k-points) to 8.1 min (40 atoms, 60 k-points, light settings) on 16 vCPUs, summing to 2.7 h.", "r²SCAN relaxation, 2 runs (40 atoms, spin-polarised): 78 s (20 k-points, 7 steps) and 1.9 min (40 k-points, 6 steps) on 16 vCPUs (AMD EPYC).", "r²SCAN single point, 4 runs (spin-polarised, light settings): from 7.0 min (40 atoms, 60 k-points) to 16 min (80 atoms, 30 k-points) on 16 vCPUs, summing to 41 min.", "r²SCAN single point, 11 runs (40 atoms, 60 k-points, spin-polarised, light settings): 19 to 70 min each on 32 vCPUs, summing to 7.1 h.", "r²SCAN single point, with its SCF unconverged, 10 runs (40 atoms, 60 k-points, spin-polarised, light settings): 9.7 to 38 min each on 16 vCPUs, summing to 2.7 h.", "r²SCAN single point with band energies, 2 runs (40 atoms, 108 k-points, spin-polarised): 2.4 min (bands at 8 k-points) and 3.3 min (bands at 72 k-points) on 16 vCPUs (AMD EPYC).", "r²SCAN single point with density of states (40 atoms, 24 k-points, 192-point k-mesh for the density of states, spin-polarised): 2.0 min on 16 vCPUs (AMD EPYC).", "r²SCAN+SOC single point with density of states (40 atoms, 24 k-points, 192-point k-mesh for the density of states): 4.5 min on 16 vCPUs (AMD EPYC).", "Together these used 328 vCPU-hours."]}}